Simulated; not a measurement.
{"formula": "CaRuGa", "space_group": "P4/nmm", "property": "optical response and colour of a metal", "method": {"name": "r²SCAN", "program": "dft", "known_error": "In our tests on 21 metals, its reflectance near 633 nm missed the measured one by 4 percentage points in the median, but by 19 to 28 in copper, TiN and AuAl₂, and in an earlier test by 38 in VN."}, "notes": ["The spectrum is that of independent particles, without local fields or spin–orbit coupling. The free electrons' damping isn't calculated, but taken as 0.1 eV. The transitions between bands are smeared by 0.1 eV, and their lifetimes, which would smooth peaks and dips, are left out.", "A reflectance is a flat surface's at normal incidence, and the colour is that of its mirror reflection in daylight. They and ε are means over polarisations. The film is free-standing and has that mean ε, and the sunlight is AM1.5G. The sphere is far smaller than the wavelength, and a value for a range is a mean over photon energy. The dip is the lowest clear local minimum from 390 to 750 nm, and its place is only rough.", "The lowest plasmon is taken as the first energy at which ε₁ rises through zero with an ε₂ under 2, or under 5 if that zero is sharp. The strongest peak of energy loss can lie far higher. Over 8 eV ε₁ often grazes zero, so the plasmon can be many eV wide, and another zero could have counted. Its energy hasn't been tested against measurement."], "structure": {"origin_choice": 2, "cell": {"a": 4.498, "c": 6.352}, "sites": [["Ca", "2c", 0.25, 0.25, 0.3115], ["Ru", "2a", 0.75, 0.25, 0], ["Ga", "2c", 0.25, 0.25, 0.8359]], "relaxed_in": "r²SCAN", "starting_structure": "a calculated one from the Open Quantum Materials Database"}, "values": {"unscreened_plasma_energy_of_free_electrons_eV": 3.59, "least_unscreened_plasma_energy_over_polarisations_eV": 2.72, "polarisation_of_plasmon_and_onset": "across c", "lowest_plasmon_eV": 11.97, "interband_onset_eV": null, "reflectance_percent": {"450 nm": 41, "550 nm": 44, "633 nm": 42, "650 nm": 42}, "permittivity_at_633_nm": {"ε1": 6.9, "ε2": 14}, "dip_in_reflectance": {"wavelength_nm": 460, "reflectance_percent": 41}, "interband_ε2": {"0.5 eV": 6.5, "0.75 eV": 6.1, "1 eV": 7.0, "1.25 eV": 10, "1.5 eV": 13, "2 eV": 14, "3 eV": 12, "5 eV": 5.8}, "colour_CIELAB": {"L*": 72, "a*": -2, "b*": 2, "C*": 3}, "sunlight_absorbed_by_an_opaque_piece_percent": 57, "daylight_through_a_10_nm_film_percent": 30, "width_of_hyperbolic_range_eV": 0.0, "absorption_of_a_small_sphere_in_water_um2_per_um3": {"400 to 700 nm": 15, "700 to 1350 nm": 6.1}, "mean_interband_ε2_from_800_to_2500_nm": 8.4}, "ground_state": {"method": "r²SCAN", "program": "dft", "energy_above_hull_meV_per_atom": 2, "magnetic_order": "none"}, "notes_on_the_results": {"notes": ["The free electrons' plasma energy is 3.59 eV (4.0 across c and 2.7 along c). The plasmon is given for light polarised across c, where the crystal conducts best. That polarisation's ε₁ first rises through zero at 0.90 eV, but with an ε₂ of 8.5 that is too damped to count as a plasmon. The lowest zero that is sharp, or has little loss, is the plasmon at 11.97 eV.", "Up to 8 eV, the mean ε₂ of the transitions between bands has a local peak of 15 at 2.3 eV. For light polarised across c, the ε₂ of the transitions between bands is already over 1 at 0.3 eV, the lowest energy that is looked at, so no onset is given. A clear window, in which it stays under 1 just above the plasmon, is looked for only where the plasmon lies under 5 eV.", "At 633 nm, depending on the polarisation, it reflects 45% across c and 37% along c, a contrast of 8 points.", "Between 0.5 and 5 eV, a small sphere of it in water absorbs with its most prominent peak at 0.84 eV, where its cross-section for each volume is 9.0 μm² per μm³ and ε is −2.9 + 8.5i for the polarisation that absorbs most. By 5 eV that cross-section has risen further, to 72. The sphere's plasmon needs ε₁ near −3.5 and a small ε₂.", "From 2.96 eV to 5.06 eV, ε₁ is negative for one polarisation and positive for another, and that is the widest of several such stretches. But to count as hyperbolic it has to be larger in size than ε₂ in both, and no such range is 0.05 eV wide. Within that stretch it comes nearest at 3.83 eV, where ε is −3.0 + 8.0i across c and 2.9 + 7.6i along c."]}, "run_times": {"this_property": ["r²SCAN single point with independent-particle optics (6 atoms, 490 k-points, 245-point k-mesh for the optics, 97 bands, k·p interpolation between the k-points): 46 s on 4 vCPUs (AMD EPYC)."]}}